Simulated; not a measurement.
{"formula": "Sc3Zr5N8", "space_group": "R-3m", "property": "plasma frequency and Fermi velocity", "method": {"name": "r²SCAN", "program": "The DFT code and BoltzTraP2 26.3.1", "known_error": "In our tests on 28 metals, its plasma frequencies missed the measured ones by 13% in the median and were mostly too high, most of all in the magnets Fe and FeSn, at 1.7 and 2.6 times the measured."}, "notes": ["The sums over the Fermi surface are at 300 K, without spin–orbit coupling. The plasma frequency is Drude's, unscreened. All electrons are taken to have one mean free path λ, which isn't calculated. Correlations that make electrons heavier are left out."], "caution": "Some of these results are doubtful; see the notes after them.", "structure": {"cell": {"a": 6.433, "c": 15.79}, "sites": [["Sc", "9d", 0.5, 0, 0.5], ["Zr", "3a", 0, 0, 0], ["Zr", "3b", 0, 0, 0.5], ["Zr", "9e", 0.5, 0, 0], ["N", "6c", 0, 0, 0.2498], ["N", "18h", 0.1661, 0.8339, 0.084]], "relaxed_in": "r²SCAN", "starting_structure": "a calculated one from the Alexandria database"}, "values": {"plasma_frequency_eV": 6.37, "rms_fermi_velocity_1e5_m_per_s": 8.28, "resistivity_times_mean_free_path_1e-16_ohm_m2": 10.5, "lowest_plasma_frequency_eV": 6.1, "highest_plasma_frequency_eV": 6.49, "resistivity_times_mean_free_path_along_best_axis_1e-16_ohm_m2": 10.1, "resistivity_times_mean_free_path_along_worst_axis_1e-16_ohm_m2": 11.4}, "ground_state": {"method": "r²SCAN", "program": "dft", "energy_above_hull_meV_per_atom": 7, "magnetic_order": "none"}, "notes_on_the_results": {"notes": ["The plasma frequency is 6.49 eV in the ab plane and 6.10 along c, with a root mean square of 6.37.", "The resistivity times λ is 10.1 × 10⁻¹⁶ Ω m² in the ab plane and 11.4 along c, with a harmonic mean of 10.5.", "A check of the slopes at some points suggests that the interpolation makes the plasma frequency about 3% too low."]}, "run_times": {"this_property": ["r²SCAN single point with band energies, 29 runs (16 atoms, 6×6×6 k-mesh): from 7 s (bands at 44 k-points) to 45 s (bands at 1,356 k-points) on 16 vCPUs (AMD EPYC), summing to 12 min.", "BoltzTraP2, band interpolation and Boltzmann transport, 5 runs (16 atoms, 6 bands): from 6 s (44 irreducible k-points) to 24 s (2,045 irreducible k-points) on 4 vCPUs (AMD EPYC), summing to 53 s.", "BoltzTraP2, band interpolation and Boltzmann transport, 2 runs (16 atoms, 6 bands): 2.6 min (5,761 irreducible k-points) and 22 min (16,269 irreducible k-points) on 32 vCPUs.", "Together these used 17 vCPU-hours."]}}